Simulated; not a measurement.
{"material": "amorphous SiO₂/largely crystalline HfO₂ with an oxide layer of Be, at 10.9×10¹⁴ cations/cm²", "family": "thinner and thicker dipole layers between amorphous silica and largely crystalline hafnia", "design": {"dopant": "Be", "codopant": null, "share": 50, "cations": 12}, "added_cations_1e14_per_cm2": {"Be": 10.88}, "method": "Learned potentials made this structure. NEP89 quenched the two films, and PET-MAD relaxed them, and then, with every mass set to 25 u, melted the middle of the stack at 5000 K, held it at 3200 K for 4.5 ps, cooled it to 1400 K in 9 ps and then to 100 K, and relaxed it. r²SCAN at 500 eV (PAW, Γ point, dipole correction) then relaxed it for up to 12 steps, towards 0.12 eV/Å. Atoms tagged 0 stayed where the potentials put them, and those tagged 2 moved as one body. The undoped stacks' and crystalline oxides' values were calculated beforehand in the DFT code, with the same PAW files. A threshold shift is the vacuum step of a blank, which is the same stack with a layer of HfO₂, less this stack's. The blank's layer has as many cations as this one. What HSE06 adds to the blank is taken from a blank with eight. No cell was tested for whether bonds still join the silica to the hafnia.", "check_against_measurements": "At this dose the method failed its check. With La, Al and Y, mean shifts from the blank were 0.37 V off, where predicting no shift gives 0.29, though the three came out in the measured order. From the stack with no layer, which wasn't the check's zero, they were 0.20 V off. The measured values were interpolated or scaled from other doses, and the other elements and quantities are unchecked at this one. No measured shift was compared for Be.", "limits": "There is no silicon channel, gate metal or fixed charge, and the layer was put at the interface by hand. The potentials have no explicit long-range electrostatics. PET-MAD's energies favour large dipoles more than r²SCAN's do, so it probably exaggerates differences between layers. The slab's free faces can set its gap. The melt's height is fixed by an assumed volume for each oxide, which the added thickness mostly repeats.", "note": "This is one small glass. Its step scatters from glass to glass by 0.6 to 1.2 V, depending on the layer, so only the mean of many is a prediction. A state's shares are as the DFT code divides it among the atoms, and another division would give other shares.", "zero_of_the_shifts": "The blank only adds HfO₂ to HfO₂, which should shift nothing, yet its vacuum step lies 0.41 ± 0.05 V from that of the stack with no layer, for an unknown cause. So the zero of these shifts is unsure by about that much, and those from the blank were mostly more negative than the measured ones. This layer's mean shift is negative from the blank and positive from the stack with no layer, so the calculation doesn't show which way it moves a threshold.", "threshold_shift_of_all_cells_V": {"mean": -0.054, "standard_error": 0.084, "cells": 128, "mean_from_the_stack_with_no_layer": 0.356}, "r2SCAN": {"vacuum_step_hafnia_less_silica_eV": -2.631, "slab_gap_eV": 3.308, "highest_filled_state_shares": {"O": 0.95, "Si": 0.04, "Hf": 0.0, "Be": 0.02}, "lowest_empty_state_shares": {"O": 0.4, "Si": 0.0, "Hf": 0.6, "Be": 0.0}, "threshold_shift_V": -0.161, "largest_force_left_eV_per_angstrom": 0.119, "dopants": {"Be": {"effective_coordination_number": 3.02, "oxygen_bond_angstrom": 1.573, "share_of_its_oxygens_on_Si": 0.43, "share_of_its_oxygens_on_Hf": 0.63}}, "Si_O_Si_bridges": 42, "oxygens_on_one_Si": 12, "O_O_bonds": 0}, "structure_from_the_learned_potentials": {"cell_angstrom": [10.5, 10.5, 28.0], "elements": "O O O O O O Si O O O O Si O Si O O O O O O Si Si O O O Si O O Si Si O O Si O O O Si Si O O O Si O Si O Si O O O O O Si Si Si O O Si Si O Si O Si O Si O O O Si O O O Si O Hf Hf O O Hf O Hf Hf O O Hf O O Hf O O O O O Hf Hf Hf O O O O O O Hf O Hf O O O Hf O Hf O Hf Hf Hf O O Hf O O O O O O Hf O O O O O O O O Hf O O O Hf Hf O O Hf Hf O O O Be O Be O Be O O Be O Be O Be O Be O O Be Be Be Be Be O O", "tags": "011100101001001010101011100101000010110010110100011001110010010011011101122211221122222221111111222122221222111221111121211112221121122121222111111111111111111111111111", "positions_angstrom": [[5.513, 0.102, 5.472], [9.754, 0.822, 9.913], [8.3, 4.717, 10.898], [3.946, 8.57, 10.207], [1.048, 9.253, 6.236], [4.401, 6.578, 8.36], [4.362, 3.464, 9.607], [0.268, 1.223, 5.431], [5.643, 0.783, 12.408], [9.171, 1.807, 7.417], [7.974, 6.078, 5.303], [3.75, 3.013, 14.681], [6.774, 4.021, 6.281], [9.333, 6.546, 8.044], [7.391, 2.091, 10.797], [2.059, 8.61, 8.549], [8.613, 10.43, 11.977], [5.366, 3.629, 8.363], [9.391, 6.716, 9.637], [2.837, 3.448, 8.922], [5.008, 7.76, 9.298], [8.251, 4.642, 6.081], [6.769, 3.872, 12.849], [6.033, 7.186, 10.402], [4.203, 3.7, 13.272], [6.03, 10.327, 8.486], [4.247, 4.987, 6.318], [6.318, 10.484, 10.032], [10.263, 1.562, 8.569], [2.32, 8.441, 10.147], [8.074, 7.434, 7.49], [4.642, 2.486, 6.064], [9.298, 1.867, 5.797], [9.106, 3.44, 5.359], [9.32, 2.544, 12.121], [2.879, 0.58, 5.971], [6.101, 10.138, 13.456], [1.414, 5.854, 11.738], [4.71, 0.629, 7.945], [7.489, 8.835, 5.376], [4.711, 2.054, 10.35], [4.408, 0.924, 6.355], [1.955, 6.989, 10.713], [5.976, 1.278, 10.924], [7.22, 0.104, 7.432], [5.311, 4.509, 12.392], [5.75, 8.758, 8.249], [9.016, 5.047, 7.471], [2.831, 7.26, 6.415], [1.788, 1.876, 10.823], [10.345, 6.13, 12.032], [1.318, 0.357, 6.351], [1.547, 7.996, 7.142], [1.563, 3.212, 9.966], [2.248, 5.749, 13.084], [1.5, 4.474, 10.916], [7.268, 7.373, 6.056], [4.265, 6.544, 6.738], [1.871, 6.807, 15.463], [5.257, 3.793, 6.75], [1.049, 0.831, 7.888], [6.445, 7.32, 11.939], [5.643, 7.14, 6.096], [7.098, 10.354, 5.821], [4.801, 4.499, 10.844], [1.601, 9.593, 10.966], [0.276, 7.023, 7.424], [8.864, 1.304, 11.231], [6.122, 8.673, 12.781], [0.252, 3.041, 9.036], [8.124, 0.929, 5.159], [9.013, 6.105, 11.11], [2.1, 9.829, 19.075], [0.393, 1.809, 22.41], [0.394, 7.064, 22.409], [5.646, 2.962, 22.832], [0.37, 4.937, 17.113], [6.812, 1.62, 15.62], [9.147, 8.214, 22.833], [9.144, 9.649, 21.305], [0.372, 0.811, 18.662], [0.018, 10.274, 16.964], [2.138, 8.212, 22.835], [7.393, 7.066, 22.414], [7.393, 0.56, 20.824], [3.893, 0.56, 20.822], [2.144, 4.398, 21.312], [5.644, 8.213, 22.841], [9.144, 5.772, 22.782], [3.414, 7.917, 17.339], [10.211, 0.28, 14.135], [7.242, 5.789, 14.733], [5.489, 8.624, 17.031], [1.011, 0.634, 15.4], [7.32, 0.874, 18.727], [9.177, 4.653, 19.163], [7.397, 3.286, 21.017], [3.893, 5.811, 20.827], [0.396, 5.803, 20.829], [5.29, 2.085, 18.715], [0.395, 3.277, 21.02], [3.893, 7.062, 22.413], [5.64, 0.522, 22.779], [2.142, 9.647, 21.304], [5.25, 7.529, 15.423], [0.393, 8.527, 21.01], [2.146, 5.77, 22.783], [5.645, 4.402, 21.308], [5.528, 6.161, 12.827], [3.906, 0.647, 18.718], [5.538, 7.203, 18.608], [5.643, 9.65, 21.309], [9.147, 4.4, 21.311], [3.85, 6.122, 18.741], [7.97, 5.199, 17.049], [9.114, 7.254, 18.917], [1.995, 3.669, 17.313], [7.392, 7.68, 17.069], [2.141, 2.959, 22.84], [9.078, 9.97, 19.104], [3.894, 3.285, 21.023], [3.944, 4.37, 17.621], [2.162, 7.104, 19.302], [9.19, 8.641, 17.401], [5.671, 9.978, 19.15], [9.142, 0.519, 22.777], [3.894, 8.534, 21.024], [0.393, 0.553, 20.825], [5.793, 4.707, 19.194], [2.229, 1.874, 18.352], [7.392, 5.812, 20.829], [9.484, 7.221, 15.851], [7.373, 6.144, 18.696], [9.144, 2.961, 22.837], [5.642, 5.771, 22.782], [5.15, 2.689, 15.45], [7.394, 1.816, 22.406], [0.371, 6.123, 18.821], [7.393, 8.534, 21.023], [2.142, 0.517, 22.776], [3.892, 1.812, 22.408], [9.114, 3.53, 17.31], [9.296, 2.009, 18.773], [8.017, 7.087, 11.989], [0.679, 7.818, 17.521], [7.439, 4.294, 14.288], [1.95, 4.61, 19.137], [8.078, 3.484, 11.728], [0.412, 2.363, 16.615], [2.655, 8.093, 15.903], [7.225, 10.359, 16.968], [5.134, 10.336, 14.716], [8.092, 6.4, 15.937], [4.286, 10.421, 16.939], [0.486, 6.992, 16.098], [7.491, 0.175, 14.196], [8.885, 0.084, 13.446], [2.691, 4.145, 15.311], [5.119, 3.585, 18.359], [8.072, 3.124, 15.137], [2.908, 1.586, 14.885], [1.366, 0.502, 10.823], [2.106, 8.346, 18.321], [3.736, 0.054, 15.41], [2.266, 5.614, 14.554], [5.953, 6.57, 14.495], [2.399, 9.598, 15.393], [7.354, 2.424, 17.393]]}, "structure_after_r2SCAN": {"cell_angstrom": [10.5, 10.5, 28.0], "elements": "O O O O O O Si O O O O Si O Si O O O O O O Si Si O O O Si O O Si Si O O Si O O O Si Si O O O Si O Si O Si O O O O O Si Si Si O O Si Si O Si O Si O Si O O O Si O O O Si O Hf Hf O O Hf O Hf Hf O O Hf O O Hf O O O O O Hf Hf Hf O O O O O O Hf O Hf O O O Hf O Hf O Hf Hf Hf O O Hf O O O O O O Hf O O O O O O O O Hf O O O Hf Hf O O Hf Hf O O O Be O Be O Be O O Be O Be O Be O Be O O Be Be Be Be Be O O", "tags": "011100101001001010101011100101000010110010110100011001110010010011011101122211221122222221111111222122221222111221111121211112221121122121222111111111111111111111111111", "positions_angstrom": [[5.513, 0.102, 5.472], [9.643, 0.859, 9.867], [8.19, 4.774, 10.954], [3.973, 8.583, 10.194], [1.048, 9.253, 6.236], [4.401, 6.578, 8.36], [4.351, 3.439, 9.59], [0.268, 1.223, 5.431], [5.619, 0.771, 12.382], [9.171, 1.807, 7.417], [7.974, 6.078, 5.303], [3.636, 2.932, 14.677], [6.774, 4.021, 6.281], [9.333, 6.546, 8.044], [7.335, 2.134, 10.775], [2.059, 8.61, 8.549], [8.518, 10.478, 11.949], [5.366, 3.629, 8.363], [9.36, 6.708, 9.647], [2.837, 3.448, 8.922], [5.016, 7.756, 9.283], [8.251, 4.642, 6.081], [6.677, 3.785, 12.861], [6.002, 7.134, 10.397], [4.122, 3.639, 13.285], [6.03, 10.327, 8.486], [4.247, 4.987, 6.318], [6.323, 10.482, 10.029], [10.263, 1.562, 8.569], [2.35, 8.542, 10.146], [8.074, 7.434, 7.49], [4.642, 2.486, 6.064], [9.298, 1.867, 5.797], [9.106, 3.44, 5.359], [9.27, 2.584, 12.083], [2.879, 0.58, 5.971], [6.034, 10.105, 13.416], [1.34, 5.942, 11.724], [4.71, 0.629, 7.945], [7.489, 8.835, 5.376], [4.671, 2.022, 10.333], [4.408, 0.924, 6.355], [1.886, 7.194, 10.864], [5.958, 1.275, 10.902], [7.22, 0.104, 7.432], [5.236, 4.449, 12.399], [5.75, 8.758, 8.249], [9.016, 5.047, 7.471], [2.831, 7.26, 6.415], [1.811, 2.134, 10.986], [10.273, 6.165, 12.067], [1.318, 0.357, 6.351], [1.547, 7.996, 7.142], [1.543, 3.334, 9.943], [2.177, 5.644, 13.04], [1.405, 4.714, 10.693], [7.268, 7.373, 6.056], [4.265, 6.544, 6.738], [1.749, 6.678, 15.416], [5.257, 3.793, 6.75], [1.049, 0.831, 7.888], [6.379, 7.29, 11.935], [5.643, 7.14, 6.096], [7.098, 10.354, 5.821], [4.748, 4.458, 10.853], [1.769, 9.792, 10.947], [0.276, 7.023, 7.424], [8.82, 1.339, 11.194], [5.996, 8.631, 12.773], [0.258, 3.034, 9.033], [8.124, 0.929, 5.159], [8.952, 6.142, 11.128], [1.953, 9.546, 19.066], [0.227, 1.53, 22.384], [0.228, 6.785, 22.382], [5.48, 2.683, 22.806], [0.232, 4.692, 17.076], [6.614, 1.446, 15.62], [8.982, 7.935, 22.807], [8.979, 9.37, 21.278], [0.196, 0.548, 18.644], [-0.108, 10.031, 16.93], [1.973, 7.933, 22.808], [7.227, 6.786, 22.387], [7.227, 0.281, 20.798], [3.727, 0.281, 20.795], [1.978, 4.119, 21.285], [5.478, 7.934, 22.815], [8.978, 5.492, 22.756], [3.288, 7.707, 17.332], [10.156, 0.147, 14.091], [7.092, 5.641, 14.759], [5.374, 8.42, 17.09], [0.924, 0.436, 15.394], [7.128, 0.688, 18.707], [9.004, 4.39, 19.144], [7.231, 3.007, 20.991], [3.728, 5.532, 20.8], [0.231, 5.524, 20.803], [5.127, 1.814, 18.753], [0.229, 2.998, 20.993], [3.727, 6.783, 22.387], [5.475, 0.243, 22.752], [1.977, 9.368, 21.277], [5.142, 7.451, 15.397], [0.228, 8.248, 20.984], [1.981, 5.49, 22.757], [5.479, 4.123, 21.281], [5.469, 6.109, 12.818], [3.724, 0.379, 18.693], [5.401, 6.923, 18.602], [5.477, 9.371, 21.283], [8.982, 4.121, 21.284], [3.719, 5.846, 18.72], [7.877, 5.013, 17.024], [8.985, 6.994, 18.929], [1.833, 3.415, 17.25], [7.271, 7.485, 17.095], [1.976, 2.68, 22.813], [8.95, 9.712, 19.091], [3.728, 3.006, 20.996], [3.789, 4.084, 17.622], [2.025, 6.808, 19.27], [9.088, 8.391, 17.419], [5.488, 9.691, 19.13], [8.977, 0.24, 22.751], [3.729, 8.254, 20.998], [0.227, 0.274, 20.799], [5.642, 4.434, 19.171], [2.056, 1.582, 18.28], [7.227, 5.533, 20.803], [9.361, 7.02, 15.834], [7.25, 5.885, 18.688], [8.978, 2.682, 22.81], [5.476, 5.492, 22.755], [5.027, 2.626, 15.468], [7.228, 1.537, 22.38], [0.22, 5.842, 18.793], [7.227, 8.255, 20.996], [1.976, 0.238, 22.749], [3.727, 1.533, 22.381], [8.943, 3.286, 17.205], [9.121, 1.74, 18.677], [7.96, 7.137, 12.008], [0.551, 7.573, 17.522], [7.306, 4.15, 14.309], [1.771, 4.303, 19.106], [8.011, 3.494, 11.71], [0.251, 2.143, 16.553], [2.59, 7.929, 15.863], [7.004, 10.198, 16.965], [5.055, 10.398, 14.663], [7.968, 6.224, 15.939], [4.186, 10.227, 16.91], [0.371, 6.838, 16.062], [7.43, 0.071, 14.198], [8.809, 0.032, 13.413], [2.557, 4.048, 15.286], [4.988, 3.309, 18.325], [7.939, 2.963, 15.171], [2.795, 1.504, 14.933], [1.74, 0.711, 10.977], [1.976, 8.067, 18.306], [3.654, -0.084, 15.392], [2.146, 5.488, 14.509], [5.844, 6.477, 14.473], [2.349, 9.435, 15.357], [7.132, 2.266, 17.405]]}, "run_times": ["melt and quench of 2 cells with the learned potential PET-MAD, 64 runs (168 atoms): 2,757 to 4,748 s each on 4 vCPUs (AMD EPYC, Intel Xeon).", "r²SCAN relaxation, 128 runs (168 atoms): 110 to 756 s each on 16 vCPUs (AMD EPYC, Intel Xeon).", "HSE06 single point, 4 runs (168 atoms): 396 to 638 s each on 16 vCPUs (AMD EPYC, Intel Xeon)."]}